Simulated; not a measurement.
{"formula": "HgCdTe2", "space_group": "R3m", "property": "pair of antisites", "of": {"defect": "Cd and Hg on each other's sites", "charge": 0}, "method": {"name": "r²SCAN+rVV10 supercell, relaxed in a fixed cell", "program": "dft", "known_error": "It wasn't checked against measurement; in our tests larger cells changed it by up to 0.52 eV, and may change it by more where the two atoms aren't neighbours or leave their sites."}, "notes": ["Two nearby atoms of unlike elements, from among Cd, Hg and Te, were exchanged in a supercell of 64 atoms that repeats every 13.0 Å, and all atoms were relaxed in the fixed cell.", "Only the neutral defect was calculated, though in a crystal with a gap a charged one may cost less.", "An element's sites are numbered in the order in which the structure lists them.", "The values leave out spin–orbit coupling.", "The remaining notes are on the crystal's structure and ground state.", "With spin–orbit coupling a gap in r²SCAN+rVV10 is usually too narrow, so it needn't be nearer the real one than the gap without."], "caution": "The crystal's structure or ground state is in some doubt; see the notes after the results.", "structure": {"cell": {"a": 4.615, "c": 22.558}, "sites": [["Hg", "3a", 0, 0, 0], ["Cd", "3a", 0, 0, 0.4997], ["Te", "3a", 0, 0, 0.1255], ["Te", "3a", 0, 0, 0.6249]], "relaxed_in": "r²SCAN+rVV10", "starting_structure": "a calculated one from the Materials Project"}, "values": {"energy_to_exchange_two_nearby_atoms_eV": 0.01}, "ground_state": {"method": "r²SCAN+rVV10", "program": "dft", "energy_above_hull_meV_per_atom": 4, "magnetic_order": "none"}, "notes_on_the_results": {"notes": ["The cheapest pair is Cd–Hg (4.60 Å), whose exchange takes 0.01 eV.", "The mean distance to the atoms that were nearest to each site goes from 2.82 to 2.83 Å with Hg on Cd's site (4 Te) and from 2.83 to 2.82 Å with Cd on Hg's site (4 Te).", "The crystal's gap in r²SCAN+rVV10 is 0.17 eV, and the swap leaves no level deep in it, and no free electrons or holes.", "A learned potential (PET-OMat) gave DFT its first guesses, and found no other low minimum by pushing the atoms around this pair, leaving aside any in which it goes back. Also relaxed: Cd–Hg (4.61 Å), at the same energy. Further pairs were relaxed only with that potential, which puts Hg–Te2 (2.83 Å), Hg–Te1 (2.83 Å), Cd–Te2 (2.82 Å) and Cd–Te1 (2.82 Å) higher, though it can misrank them.", "The remaining notes are on the crystal's structure and ground state.", "In r²SCAN+rVV10, a gap as narrow as this crystal's is often half the real one, or less."]}, "run_times": {"this_property": ["The learned potential PET-OMat, relaxations of a supercell with an antisite pair (64 atoms, 6 defect positions): 35 s on 16 vCPUs (AMD EPYC).", "r²SCAN+rVV10 relaxation in a fixed cell, 2 runs (64 atoms, 4 k-points): 4 s (4 steps) and 4 s (3 steps) on one H100 GPU.", "r²SCAN+rVV10 relaxation in a fixed cell (64 atoms, 4 k-points, 2 steps): 21 s on 16 vCPUs (AMD EPYC).", "r²SCAN+rVV10 single point (64 atoms, 4 k-points, spin-polarised): 51 s on 16 vCPUs (AMD EPYC).", "r²SCAN+rVV10 single point, 5 runs (64 atoms): from 4 s (4 k-points, spin-polarised) to 7 s (3×3×3 k-mesh) on one H100 GPU, summing to 26 s.", "r²SCAN+rVV10 single point, 2 runs (4 atoms): 5 s (64 k-points) and 21 s (432 k-points) on 4 vCPUs.", "Together these used 30 vCPU-minutes and 35 s of an H100.", "Its runs, timed or not, include those on the perfect crystal."]}}